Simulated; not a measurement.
{"formula": "MgZrIrPt", "space_group": "F-43m", "property": "optical response and colour of a metal", "method": {"name": "r²SCAN", "program": "dft", "known_error": "In our tests on 21 metals, its reflectance near 633 nm missed the measured one by 4 percentage points in the median, but by 19 to 28 in copper, TiN and AuAl₂, and in an earlier test by 38 in VN."}, "notes": ["The spectrum is that of independent particles, without local fields or spin–orbit coupling. The free electrons' damping isn't calculated, but taken as 0.1 eV. The transitions between bands are smeared by 0.1 eV, and their lifetimes, which would smooth peaks and dips, are left out.", "A reflectance is a flat surface's at normal incidence, and the colour is that of its mirror reflection in daylight. They and ε are means over polarisations. The film is free-standing and has that mean ε, and the sunlight is AM1.5G. The sphere is far smaller than the wavelength, and a value for a range is a mean over photon energy. The dip is the lowest clear local minimum from 390 to 750 nm, and its place is only rough.", "The lowest plasmon is taken as the first energy at which ε₁ rises through zero with an ε₂ under 2, or under 5 if that zero is sharp. The strongest peak of energy loss can lie far higher. Over 8 eV ε₁ often grazes zero, so the plasmon can be many eV wide, and another zero could have counted. Its energy hasn't been tested against measurement."], "values": {"unscreened_plasma_energy_of_free_electrons_eV": 5.79, "lowest_plasmon_eV": 12.61, "interband_onset_eV": null, "reflectance_percent": {"450 nm": 39, "550 nm": 38, "633 nm": 48, "650 nm": 52}, "permittivity_at_633_nm": {"ε1": -2.9, "ε2": 8.2}, "dip_in_reflectance": {"wavelength_nm": 490, "reflectance_percent": 37}, "interband_ε2": {"0.5 eV": 113, "0.75 eV": 61, "1 eV": 21, "1.25 eV": 13, "1.5 eV": 10, "2 eV": 7.6, "3 eV": 13, "5 eV": 12}, "plasmonic_quality_−ε1/ε2_at_633_nm": 0.35, "colour_CIELAB": {"L*": 69, "a*": 7, "b*": 0, "C*": 7}, "sunlight_absorbed_by_an_opaque_piece_percent": 38, "daylight_through_a_10_nm_film_percent": 44, "absorption_of_a_small_sphere_in_water_um2_per_um3": {"400 to 700 nm": 19, "700 to 1350 nm": 6.2}, "mean_interband_ε2_from_800_to_2500_nm": 38}, "structure": {"cell": {"a": 6.455}, "sites": [["Mg", "4a", 0, 0, 0], ["Zr", "4b", 0.5, 0.5, 0.5], ["Ir", "4c", 0.25, 0.25, 0.25], ["Pt", "4d", 0.75, 0.75, 0.75]], "relaxed_in": "r²SCAN", "starting_structure": "a calculated one from the Alexandria database"}, "ground_state": {"method": "r²SCAN", "program": "dft", "energy_above_hull_meV_per_atom": 55, "magnetic_order": "none"}, "notes_on_the_results": {"notes": ["The mean ε₁ first rises through zero at 2.09 eV, but with an ε₂ of 8.1 that is too damped to count as a plasmon. The lowest zero that is sharp, or has little loss, is the plasmon at 12.61 eV.", "Up to 8 eV, the mean ε₂ of the transitions between bands has local peaks of 114 at 0.5 eV, 14 at 3.8 eV and 14 at 4.8 eV. It is already over 1 at 0.3 eV, the lowest energy that is looked at, so no onset is given. A clear window, in which it stays under 1 just above the plasmon, is looked for only where the plasmon lies under 5 eV.", "Between 0.5 and 5 eV, a small sphere of it in water absorbs with its most prominent peak at 1.99 eV, where its cross-section for each volume is 26 μm² per μm³ and ε is −2.2 + 8.0i. By 5 eV that cross-section has risen further, to 43. The sphere's plasmon needs ε₁ near −3.5 and a small ε₂."]}, "run_times": {"this_property": ["r²SCAN single point with independent-particle optics (4 atoms, 1,024 k-points, 66 bands, k·p interpolation between the k-points): 27 s on 4 vCPUs (Intel Xeon)."]}}